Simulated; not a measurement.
{"formula": "Ni2Zn2Al", "space_group": "Imma", "property": "orbital make-up of the electronic states", "method": {"name": "r²SCAN, with Löwdin's projections of the states", "program": "our DFT code", "known_error": "In our tests on 61 crystals, our DFT code and VASP agreed within 0.05 eV on a centre and 1 point on a share nine times in ten, but another choice of orbitals often changes a share by 10 to 60% of itself, and typically moves a centre by 0.1 eV, or by 0.3 for an early metal's d and 0.7 for a metal's p."}, "notes": ["Our DFT code projects the states on free atoms' orbitals, made orthogonal by Löwdin's method, and our own script averages over energy, so counts and shares are approximate.", "A shell's centre is the mean energy of the middle 80% of its filled states, over all its element's atoms, and its marks are the means around their 10% and 90% points. Its count includes its share of the bonds, so a formally empty shell has one too.", "In our tests against measurement (in arXiv:1505.05245 and arXiv:2007.11150), r²SCAN put the d states of Zn and Cd 1.6 to 3.2 eV too high.", "Energies are from the Fermi level, and states are counted down to −12 eV, or −17 for Zn 3d and Al 3p. A shell may have gaps between its marks, so its centre is a mean and needn't be a level. Weight in a distant band can pull a mark far out, and the centre too.", "Densities of states are of both spins, and are converged to about 5%, except beside narrow peaks and in dips. Those at the Fermi level are averaged over about 0.1 eV, so beside a steep edge they take in its tail.", "The rest of the states lies in shells that aren't named, such as most elements' outer s, or in no orbital, as between the atoms. Most metals' empty p shells aren't projected on, so their neighbours' counts and shares take in part of that weight."], "structure": {"cell": {"a": 4.087, "b": 5.296, "c": 12.253}, "sites": [["Ni", "8h", 0, 0.0016, 0.1694], ["Zn", "4e", 0, 0.25, 0.347], ["Zn", "4e", 0, 0.25, 0.9988], ["Al", "4e", 0, 0.25, 0.6641]], "relaxed_in": "r²SCAN", "starting_structure": "a calculated one from the Alexandria database"}, "values": {"filled_shells": {"Ni 3d": {"electrons_per_atom": 9.0, "centre_eV": -2.2, "lower_mark_eV": -3.8, "upper_mark_eV": -1.2}, "Zn 3d": {"electrons_per_atom": 10.0, "centre_eV": -7.47, "lower_mark_eV": -7.9, "upper_mark_eV": -6.9}, "Al 3p": {"electrons_per_atom": 2.8, "centre_eV": -4.06, "lower_mark_eV": -8.0, "upper_mark_eV": -0.9}}, "states_at_the_fermi_level_per_eV_per_atom": 0.38, "mean_states_per_eV_per_atom_in_ranges_from_the_fermi_level": {"−1.5 to 0 eV": 0.65, "−0.3 to 0 eV": 0.36, "0 to 0.3 eV": 0.39, "0 to 1.5 eV": 0.32}, "shares_at_the_fermi_level_percent": {"Ni 3d": 52, "Al 3p": 21, "Zn 3d": 1, "the rest": 25}, "states_at_the_fermi_level_per_eV_per_atom_of_its_element": {"Ni 3d": 0.5, "Zn 3d": 0.008, "Al 3p": 0.41}}, "ground_state": {"method": "r²SCAN", "program": "our DFT code", "energy_above_hull_meV_per_atom": 62, "magnetic_order": "none"}, "notes_on_the_results": {"notes": ["Within 1.5 eV of the Fermi level the density of states, per eV and atom and averaged over about 0.1 eV, is highest (2.18) at the lower end of that range. Within 1.5 eV of the Fermi level it is lowest (0.27) at +1.20 eV."]}, "run_times": {"this_property": ["Our DFT code, r²SCAN single point with density of states (10 atoms, 9×9×9 k-mesh, 17×17×17 k-mesh for the density of states): 38 s on 16 vCPUs (AMD EPYC)."]}}